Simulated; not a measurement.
{"formula": "Cd5TeSe4", "space_group": "P3m1", "property": "Seebeck coefficient against doping and temperature", "of": {"carriers": "holes"}, "method": {"name": "Boltzmann equation at a constant relaxation time, on r²SCAN's bands with spin–orbit coupling and without rVV10", "program": "The DFT code and BoltzTraP2 26.3.1", "known_error": "In our tests on 18 doped crystals with gaps under 1 eV in r²SCAN, it missed 76 measured coefficients by 24 μV/K in the median, and nine in ten by under 100. Our checks add no k-points between the lines that a note describes, so a value can occasionally be off by several times what they show, above all where many bands cross near an edge, as in a supercell."}, "notes": ["The undoped values hang on the gap, and the coefficient above all on the assumption that electrons and holes have the same relaxation time. At 300 K they hold only for a perfect crystal, since a real one's defects can outnumber so few carriers.", "Each mass is that of one parabolic band with as many holes and the same conductivity or Seebeck coefficient. Those are of the holes alone, and count the undoped crystal's own among them.", "While one sign of carrier conducts, the coefficient depends on how the relaxation time changes with energy, and not on its length. The second set of values has scattering in proportion to the density of states, which in doped crystals missed measurements by more, nearly always falling short, and sometimes had the wrong sign.", "Doping only moves the Fermi level in the static crystal's bands, which is crude at 10²¹ per cm³. Phonon drag and polarons are left out, and whether the crystal can be so doped or so heated isn't calculated.", "The remaining notes are on the crystal's structure and ground state.", "The ground state's band edges weren't searched for again with spin–orbit coupling, so its gap with that may be too wide. The ground state's two gaps alone don't show whether spin–orbit coupling has inverted the bands.", "With spin–orbit coupling a gap in r²SCAN+rVV10 is usually too narrow, unless the bands are inverted, so it needn't be nearer the real one than the gap without."], "caution": "Some of these results are doubtful; see the notes after them.", "structure": {"cell": {"a": 4.374, "c": 35.711}, "sites": [["Cd", "1a", 0, 0, 0], ["Cd", "1a", 0, 0, 0.1949], ["Cd", "1a", 0, 0, 0.3898], ["Cd", "1a", 0, 0, 0.5847], ["Cd", "1a", 0, 0, 0.7922], ["Cd", "1b", "1/3", "2/3", 0.0975], ["Cd", "1b", "1/3", "2/3", 0.2923], ["Cd", "1b", "1/3", "2/3", 0.4872], ["Cd", "1b", "1/3", "2/3", 0.6817], ["Cd", "1b", "1/3", "2/3", 0.8895], ["Te", "1a", 0, 0, 0.7133], ["Te", "1a", 0, 0, 0.921], ["Se", "1a", 0, 0, 0.1207], ["Se", "1a", 0, 0, 0.3155], ["Se", "1a", 0, 0, 0.5104], ["Se", "1b", "1/3", "2/3", 0.0233], ["Se", "1b", "1/3", "2/3", 0.2181], ["Se", "1b", "1/3", "2/3", 0.413], ["Se", "1b", "1/3", "2/3", 0.6078], ["Se", "1b", "1/3", "2/3", 0.8156]], "relaxed_in": "r²SCAN+rVV10", "starting_structure": "a calculated one from the Alexandria database"}, "values": {"net_doping_per_cm3": [1e+18, 1e+19, 1e+20, 1e+21], "seebeck_coefficient_microvolt_per_K": {"300 K": [325, 140, 45, null], "600 K": [13, 216, 86, null], "900 K": [-97, 144, 124, null]}, "seebeck_coefficient_with_scattering_by_density_of_states_microvolt_per_K": {"300 K": [285, 107, 14, null], "600 K": [-206, 113, 30, null], "900 K": [-175, -96, 47, null]}, "seebeck_coefficient_by_axis_microvolt_per_K": {"a": {"300 K": [326, 140, 45, null], "600 K": [84, 220, 86, null], "900 K": [-56, 177, 125, null]}, "c": {"300 K": [-181, 97, -66, null], "600 K": [-358, -460, null, null], "900 K": [-253, -347, null, null]}}, "conductivity_over_relaxation_time_1e18_per_ohm_m_s": {"300 K": [0.077, 0.7, 4.3, null], "600 K": [0.16, 0.58, 4.0, null], "900 K": [0.58, 0.64, 3.7, null]}, "conductivity_over_relaxation_time_by_axis_1e18_per_ohm_m_s": {"a": {"300 K": [0.12, 1.0, 6.5, null], "600 K": [0.2, 0.86, 6.0, null], "900 K": [0.69, 0.9, 5.5, null]}, "c": {"300 K": [0.00048, 0.0023, 0.0019, null], "600 K": [0.078, 0.01, 0.0027, null], "900 K": [0.37, 0.12, 0.0097, null]}}, "undoped_seebeck_coefficient_microvolt_per_K": {"300 K": -240, "600 K": -154, "900 K": -125}, "undoped_seebeck_coefficient_with_scattering_by_density_of_states_microvolt_per_K": {"300 K": -392, "600 K": -225, "900 K": -171}, "undoped_seebeck_coefficient_by_axis_microvolt_per_K": {"a": {"300 K": -150, "600 K": -104, "900 K": -92}, "c": {"300 K": -494, "600 K": -304, "900 K": -238}}, "undoped_conductivity_over_relaxation_time_1e18_per_ohm_m_s": {"300 K": 0.0099, "600 K": 0.19, "900 K": 0.63}, "undoped_conductivity_over_relaxation_time_by_axis_1e18_per_ohm_m_s": {"a": {"300 K": 0.011, "600 K": 0.22, "900 K": 0.73}, "c": {"300 K": 0.0078, "600 K": 0.15, "900 K": 0.43}}, "undoped_carriers_of_each_sign_per_cm3": {"300 K": 2.9e+16, "600 K": 6.9e+17, "900 K": 2.7e+18}, "fermi_level_below_the_valence_band_top_eV": {"300 K": [-0.05, 0.03, 0.2, null], "600 K": [-0.13, -0.01, 0.18, null], "900 K": [-0.17, -0.08, 0.16, null]}, "conductivity_mass_in_electron_masses": {"300 K": [0.36, 0.4, 0.65, null], "600 K": [0.47, 0.5, 0.7, null], "900 K": [0.58, 0.6, 0.77, null]}, "seebeck_mass_in_electron_masses": {"300 K": [0.27, 0.26, 0.33, null], "600 K": [0.28, 0.29, 0.33, null], "900 K": [0.31, 0.31, 0.34, null]}, "highest_power_factor_over_relaxation_time_1e10_W_per_m_K2_s": {"300 K": 1.4, "600 K": 3.5, "900 K": 6.2}, "doping_at_that_power_factor_per_cm3": {"300 K": 7e+18, "600 K": 4e+19, "900 K": 6e+20}, "seebeck_coefficient_at_that_power_factor_microvolt_per_K": {"300 K": 166, "600 K": 136, "900 K": 68}, "with_a_coefficient_of_at_least_100_microvolt_per_K": {"highest_power_factor_over_relaxation_time_1e10_W_per_m_K2_s": {"900 K": 5.7}, "doping_at_that_power_factor_per_cm3": {"900 K": 8e+19}, "seebeck_coefficient_at_that_power_factor_microvolt_per_K": {"900 K": 135}}, "gap_of_these_bands_eV": 0.22}, "ground_state": {"method": "r²SCAN+rVV10", "program": "dft", "energy_above_hull_meV_per_atom": 12, "magnetic_order": "none"}, "notes_on_the_results": {"notes": ["The undoped crystal's own electrons and holes change the coefficient by 10 μV/K or more up to 10¹⁹ per cm³ at 600 K and up to 10¹⁹ at 900 K, and the second set's often at heavier doping and lower temperature too. Those values, of which some even have their sign reversed, hang on the gap, and on giving electrons and holes the same relaxation time. r²SCAN usually makes a gap too narrow. HSE06 gives these bands a gap of 0.58 eV.", "The bands have a gap of 0.22 eV, against a gap of 0.48 eV without spin–orbit coupling.", "The sums count the calculated bands' states within 1.2 eV of the band edges, with BoltzTraP2's limit on the Fermi function's argument (fd._FD_XMAX) set to 60. For the second set, our script finds the mean squared velocity at each energy in bins of 0.005 meV, on up to eight randomly shifted k-meshes.", "BoltzTraP2 interpolated the bands from 225 k-points that symmetry leaves distinct, and misses further points near the edges by about 1 meV. The crystal's lattice planes lie up to 35.7 Å apart, so each k-point near a band edge was put on a line of 16 across the zone, at right angles to those planes. As a check, the sums were repeated with lines of half as many, and with a Fourier series that is smoother from one line to the next, and on a coarser mesh of the interpolated bands, each time with other random shifts. That changes the given tables of Seebeck coefficients and conductivities by 3% or less, with a coefficient's size taken as at least 86 μV/K and at most 500. Any that it changes by over 5%, or doesn't give, is null, as is an axis's coefficient wherever its conductivity is. So is any mass or power factor that rests on one, or itself changes by over 10%, or whose best doping isn't settled.", "A Seebeck coefficient is also null where the Fermi level would lie over 0.5 eV beyond the gap, which wasn't calculated.", "The values without an axis are for grains of all orientations side by side. It can conduct under 5% as well along c as it does at best, so the coefficient there is of little use, and a few carriers of the other sign can set it.", "The highest power factor is sought among the dopings of 10¹⁷ to 10²¹ per cm³ that give the coefficient the carriers' own sign, and leave the Fermi level within 0.5 eV of the gap. At 900 K it is still rising at one of those limits. At 900 K its coefficient is under 100 μV/K in size, so the carriers' own conduction of heat would leave a poor thermoelectric.", "The remaining notes are on the crystal's structure and ground state.", "In r²SCAN+rVV10, a gap as narrow as this crystal's is often half the real one, or less."]}, "run_times": {"this_property": ["r²SCAN single point, 2 runs (20 atoms): 15 s (27 k-points) and 1.8 min (144 k-points) on 4 vCPUs (AMD EPYC).", "r²SCAN single point with band energies, 2 runs (20 atoms, 49 k-points): 24 s (bands at 6 k-points) and 2.2 min (bands at 37 k-points) on 4 vCPUs.", "r²SCAN+SOC single point with band energies, 4 runs (20 atoms, 49 k-points): from 60 s (bands at 3 k-points) to 2.7 min (bands at 30 k-points) on 16 vCPUs (Intel Xeon), summing to 6.8 min.", "r²SCAN+SOC single point with band energies, 2 runs (20 atoms, 49 k-points, bands at 93 k-points): 3.3 to 4.8 min each on 16 vCPUs (Intel Xeon).", "BoltzTraP2, band interpolation and Boltzmann transport, 4 runs (20 atoms, 26 bands): from 34 s (121 irreducible k-points) to 2.0 min (225 irreducible k-points) on 4 vCPUs (Intel Xeon), summing to 5.9 min.", "Together these used 4.7 vCPU-hours."]}}